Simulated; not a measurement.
{"molecule": "LaF", "what": "How lanthanum monofluoride ionises, takes up an electron and breaks into ions, in the gas", "formula": "FLa", "about": "Each species is calculated as one molecule in vacuum, in its lowest form found. Molecules are chosen to fill series, and some have never been made.", "series": ["The ions of MF, in the gas", "The ions of LaX, in the gas", "The ions of LaFₙ, in the gas", "Ions by the loss of F from MF, in the gas", "Ions by the loss of X from LaX, in the gas", "Ions by the loss of F from LaFₙ, in the gas"], "method": {"program": "PySCF 2.15.1, with density fitting. Our own code converges most of its orbitals, by direct minimisation, moves the atoms, and does some of its sums in a faster order.", "structures": "Relaxed in ωB97X-D3(BJ) and def2-TZVP (def2-SVP on C and H past 12 atoms), with core potentials beyond Kr, and with diffuse s and p functions for an anion. Differences of its forces gave the harmonic vibrations. Hirshfeld's charges and spins rest on spherical, spin-restricted Hartree–Fock atoms in their ground configurations, with fractional fillings.", "search": "A neutral's shapes, conformers and spins were searched with the learned potential OrbMol-v2, and then with DFT. Each ion was relaxed in its likely spins, first in def2-SVP, from the neutral's structure, from forms that the potential proposed and, with up to 8 atoms, from stretched and bent ones. It's the lowest form that any start reached, even if its bonds changed. Other isomers weren't searched for, and may lie lower.", "energies": "Differences of single points on those structures, with all electrons and scalar relativity (X2C), in x2c-TZVPPall with diffuse s, p and d functions (on H, x2c-TZVPall with a diffuse s). Each electronic state is the lowest found in ωB97X-D3(BJ), and the other methods start from it. Open shells are unrestricted, and so is a singlet where that was found to lower it. The main method is ωB97M-V, whose VV10 term is added after convergence, and B2GP-PLYP is a double hybrid. Each species has the spin that is lowest in ωB97M-V, unless all three other functionals put another lower. PBE0, and r²SCAN more so, tend to spread a hole or an extra electron too widely, which makes such ions too stable. An anion counts only if it holds its electron, in ωB97M-V and at its own structure, since the energy of one that doesn't depends on the basis.", "CCSD(T)": "On BHandHLYP's determinant of the same state, in x2c-QZVPPall with diffuse s to f functions (on H, x2c-TZVPPall with diffuse s and p). The empty orbitals are cut to the natural ones with fillings over about 10⁻⁴, and MP2 adds the rest. The valence is correlated, with the outer core of groups 1 to 12 and the filled d shell of groups 13 and 14. It isn't extrapolated to a complete basis.", "shared_terms": "Every method's value includes the same spin–orbit shift, from two-component X2C with Boettger's screening, in a split-valence basis, with 30% exact and 70% non-collinear Slater exchange, whose spin part is scaled where a transition metal's spin would otherwise change. In tests that scaling itself lowered a state by up to 0.14 eV (2% of an ionisation energy), and which states had it isn't recorded. The shift can also miss much of a degenerate level's lowering, which matters most in small radicals of heavy metals. Adiabatic values and thresholds are for 0 K, with the same unscaled zero-point energies. Vertical ones have none. An affinity is positive where the anion lies below the neutral.", "neutrals_whose_search_was_refined_in_PBE0-D3(BJ)_in_dft": ["LaF"]}, "checks_against_measurements": ["On 24 measured vertical ionisation energies of transition metals' compounds (d⁰ and d¹⁰ halides and oxides, metallocenes and two carbonyls), ωB97M-V is off by a mean of 0.22 eV (2.3%), which passes the limit of 5% that was set beforehand, as do its trends. Its mean signed error is -0.7%, and its largest is 0.64 eV. Its differences between related molecules are 32% off, and 27 of the 30 that are clearly not zero have the right sign. The other methods' mean errors are PBE0-D3(BJ) 3.5% on 24, r²SCAN-D4 4.2% on 24, B2GP-PLYP-D3(BJ) 4.2% on 24, CCSD(T) 1.6% on 16.", "On 23 measured adiabatic ionisation energies of transition metals' compounds (small oxides, carbonyls, Cp compounds and three monofluorides), ωB97M-V is off by a mean of 0.22 eV (2.9%), which passes the limit of 5% that was set beforehand, as do its trends. Its mean signed error is -1.8%, and its largest is 0.68 eV. Its differences between related molecules are 16% off, and 37 of the 38 that are clearly not zero have the right sign. The other methods' mean errors are PBE0-D3(BJ) 2.4% on 23, r²SCAN-D4 2.7% on 23, B2GP-PLYP-D3(BJ) 7.1% on 23, CCSD(T) 1.7% on 14.", "On 36 measured adiabatic electron affinities of transition metals' compounds (mostly oxides and carbonyls, with only two halides), ωB97M-V is off by a mean of 0.20 eV (9.8%), which passes the limit of 12% that was set beforehand, as do its trends. It had no case like this one, so this counts as unchecked.", "On 14 measured vertical detachment energies (two thirds of them of metal halides' closed-shell anions), ωB97M-V is off by a mean of 0.13 eV (2.7%), but that is too few to judge. It gave no value for 1 more. Its mean signed error is -2.0%, and its largest is 0.22 eV. Its differences between related molecules are 17% off, and 5 of the 5 that are clearly not zero have the right sign. The other methods' mean errors are PBE0-D3(BJ) 11.1% on 14, r²SCAN-D4 15.0% on 14, B2GP-PLYP-D3(BJ) 5.4% on 14, CCSD(T) 1.2% on 14.", "On 16 measured thresholds of dissociative ionisation (of halomethanes, three hydrides and three carbonyls), ωB97M-V is off by a mean of 0.25 eV (2.1%), which passes the limit of 3% that was set beforehand, as do its trends. It had no case like this one, so this counts as unchecked.", "Vertical affinities and the other thresholds have no check of their own."], "check_of_the_search": "120 of these molecules, of up to 25 atoms, were drawn at random and calculated again from other starts, with twice the search. Of 63 main-group ones, 59 kept their ionisation energies and adiabatic affinity within 0.05 eV (about 0.5% of an ionisation energy), and in 1 a value changed by over 0.2 eV or only one search found the ion. Of 57 with a transition metal, 54 kept their ionisation energies and adiabatic affinity within 0.05 eV (about 0.5% of an ionisation energy), and in none a value changed by over 0.2 eV or only one search found the ion.", "check_in_a_second_code": "Psi4 1.11 repeated ωB97M-V's single points for 56 small molecules drawn at random, from its own first guess and with no search for the electronic state. Of 99 adiabatic ionisation energies and affinities, 88 agree within 0.02 eV (about 0.2% of an ionisation energy, or 1% of an affinity), and 9 differ by over 0.1 eV. In 8 of those Psi4's total energies are the higher, as they would be if it stopped in a higher state. The median difference is 0.3 meV. ", "doubts": ["One determinant may give only part of the spin–orbit lowering of the free La, so thresholds that produce it may be too high.", "One determinant may give only part of the spin–orbit lowering of the free La⁺, so thresholds that produce it may be too high.", "One determinant may give only part of the spin–orbit lowering of the free La⁻, so thresholds that produce it may be too high.", "Some of these results are doubtful; see the notes after them."], "ionisation": {"vertical_ionisation_energy": {"eV": {"ωB97M-V": 5.56, "PBE0-D3(BJ)": 5.61, "r²SCAN-D4": 5.63, "B2GP-PLYP-D3(BJ)": 5.65, "CCSD(T)": 5.69}, "agreement": "They agree on its sign, and span 0.13 eV (2% of ωB97M-V's).", "of_which_eV": {"spin–orbit": 0.01}}, "adiabatic_ionisation_energy": {"eV": {"ωB97M-V": 5.51, "PBE0-D3(BJ)": 5.55, "r²SCAN-D4": 5.57, "B2GP-PLYP-D3(BJ)": 5.61, "CCSD(T)": 5.64}, "agreement": "They agree on its sign, and span 0.13 eV (2% of ωB97M-V's).", "of_which_eV": {"zero-point": 0.0, "spin–orbit": 0.01}}, "the_ion's_relaxation_from_the_neutral's_structure_in_ωB97M-V_eV": -0.05, "the_orbital_that_is_emptied_in_ωB97M-V": {"percent_on": {"La 6s": 82, "La 5d": 13, "beyond the free atoms' filled and partly filled shells": 5}, "rms_radius_Å": 2.4, "note": "One of the two states is a broken-symmetry singlet, which can make this orbital too local.", "without_that_electron_it_is_a": "doublet"}}, "attachment": {"vertical_electron_affinity": {"eV": {"ωB97M-V": 0.64, "PBE0-D3(BJ)": 0.77, "r²SCAN-D4": 0.72, "B2GP-PLYP-D3(BJ)": 0.67, "CCSD(T)": 0.82}, "agreement": "They agree on its sign, and span 0.18 eV (28% of ωB97M-V's).", "of_which_eV": {"spin–orbit": 0.05}}, "adiabatic_electron_affinity": {"eV": {"ωB97M-V": 0.64, "PBE0-D3(BJ)": 0.74, "r²SCAN-D4": 0.7, "B2GP-PLYP-D3(BJ)": 0.67, "CCSD(T)": 0.81}, "agreement": "They agree on its sign, and span 0.17 eV (27% of ωB97M-V's).", "of_which_eV": {"zero-point": 0.01, "spin–orbit": 0.05}}, "anion's_vertical_detachment_energy": {"eV": {"ωB97M-V": 0.74, "PBE0-D3(BJ)": 0.84, "r²SCAN-D4": 0.79, "B2GP-PLYP-D3(BJ)": 0.76, "CCSD(T)": 0.92}, "agreement": "They agree on its sign, and span 0.18 eV (24% of ωB97M-V's).", "of_which_eV": {"spin–orbit": 0.05}}, "the_ion's_relaxation_from_the_neutral's_structure_in_ωB97M-V_eV": 0.01, "the_extra_electron's_orbital_in_the_relaxed_anion_in_ωB97M-V": {"percent_on": {"La 5d": 86, "La 6s": 7, "beyond the free atoms' filled and partly filled shells": 7}, "rms_radius_Å": 2.0, "note": "One of the two states is a broken-symmetry singlet, which can make this orbital too local.", "without_that_electron_it_is_a": "singlet"}}, "breaking": {"a_threshold_is": "The least energy that an electron has to bring, for two parts at rest in their lowest forms. An ion can appear later than that, since no barrier or rate of breaking is calculated, and attachment happens only at the molecule's resonances, which aren't calculated either. A negative threshold means that the step gives out energy. To break a bond into neutrals or an ion pair, an electron usually has to excite the molecule first, which can take several eV more than the energy given. Only the breaks that are listed were calculated, and another, such as one within a ligand or the loss of H2 or HX, may need less.", "breaks": [{"parts": [{"species": "La", "name": "lanthanum atom", "spins": {"La": "doublet", "La⁺": "triplet", "La⁻": "triplet"}, "in_ωB97M-V_eV": {"adiabatic ionisation energy": 5.5, "adiabatic electron affinity": 0.22}}, {"species": "F", "name": "fluorine atom", "spins": {"F": "doublet", "F⁺": "triplet", "F⁻": "singlet"}, "in_ωB97M-V_eV": {"adiabatic ionisation energy": 17.43, "adiabatic electron affinity": 3.34}}], "thresholds": [{"bond dissociation energy at 0 K": "LaF → La + F", "eV": {"ωB97M-V": 6.66, "PBE0-D3(BJ)": 6.51, "r²SCAN-D4": 6.61, "B2GP-PLYP-D3(BJ)": 6.61, "CCSD(T)": 6.61}, "agreement": "They agree on its sign, and span 0.15 eV (2% of ωB97M-V's).", "of_which_eV": {"zero-point": -0.03, "spin–orbit": -0.1}}, {"dissociative ionisation": "e⁻ + LaF → La⁺ + F + 2 e⁻", "eV": {"ωB97M-V": 12.16, "PBE0-D3(BJ)": 12.0, "r²SCAN-D4": 12.15, "B2GP-PLYP-D3(BJ)": 12.2, "CCSD(T)": 12.29}, "agreement": "They agree on its sign, and span 0.29 eV (2% of ωB97M-V's).", "of_which_eV": {"zero-point": -0.03, "spin–orbit": -0.02}, "dissociation_energy_of_LaF⁺_into_these_in_ωB97M-V_eV": 6.65}, {"dissociative ionisation": "e⁻ + LaF → La + F⁺ + 2 e⁻", "eV": {"ωB97M-V": 24.09, "PBE0-D3(BJ)": 23.94, "r²SCAN-D4": 24.14, "B2GP-PLYP-D3(BJ)": 23.98, "CCSD(T)": 23.94}, "agreement": "They agree on its sign, and span 0.20 eV (1% of ωB97M-V's).", "of_which_eV": {"zero-point": -0.03, "spin–orbit": -0.1}, "dissociation_energy_of_LaF⁺_into_these_in_ωB97M-V_eV": 18.58}, {"dissociative attachment": "e⁻ + LaF → La⁻ + F", "eV": {"ωB97M-V": 6.45, "PBE0-D3(BJ)": 6.1, "r²SCAN-D4": 6.2, "B2GP-PLYP-D3(BJ)": 6.32, "CCSD(T)": 6.22}, "agreement": "They agree on its sign, and span 0.35 eV (5% of ωB97M-V's).", "of_which_eV": {"zero-point": -0.03, "spin–orbit": 0.0}, "dissociation_energy_of_LaF⁻_into_these_in_ωB97M-V_eV": 7.08}, {"dissociative attachment": "e⁻ + LaF → La + F⁻", "eV": {"ωB97M-V": 3.33, "PBE0-D3(BJ)": 3.29, "r²SCAN-D4": 3.33, "B2GP-PLYP-D3(BJ)": 3.26, "CCSD(T)": 3.27}, "agreement": "They agree on its sign, and span 0.07 eV (2% of ωB97M-V's).", "of_which_eV": {"zero-point": -0.03, "spin–orbit": -0.1}, "dissociation_energy_of_LaF⁻_into_these_in_ωB97M-V_eV": 3.96}, {"ion pair": "e⁻ + LaF → La⁺ + F⁻ + e⁻", "eV": {"ωB97M-V": 8.83, "PBE0-D3(BJ)": 8.78, "r²SCAN-D4": 8.86, "B2GP-PLYP-D3(BJ)": 8.85, "CCSD(T)": 8.94}, "agreement": "They agree on its sign, and span 0.16 eV (2% of ωB97M-V's).", "of_which_eV": {"zero-point": -0.03, "spin–orbit": -0.02}}]}], "notes": ["In ωB97M-V the lowest dissociative ionisation here is e⁻ + LaF → La⁺ + F + 2 e⁻, at 12.16 eV. It's the lowest in the other methods too.", "In ωB97M-V the lowest dissociative attachment here is e⁻ + LaF → La + F⁻, at 3.33 eV. It's the lowest in the other methods too."]}, "structures": [{"species": "LaF", "spin": "singlet", "⟨S²⟩_in_ωB97M-V": 0.21, "spins_relaxed": ["singlet", "triplet"], "electronic_energies_of_other_low_spins_over_this_one_eV": {"triplet": {"ωB97M-V": 0.22, "PBE0-D3(BJ)": 0.03, "r²SCAN-D4": 0.01, "B2GP-PLYP-D3(BJ)": 0.16}}, "in_ωB97X-D3(BJ)": {"parts": [{"part": "La", "count": 1, "Hirshfeld_charge_e": 0.36, "Hirshfeld_spin": 0.0}, {"part": "F", "count": 1, "distances_Å": {"La–F": 2.092}, "Hirshfeld_charge_e": -0.36, "Hirshfeld_spin": 0.0}], "zero_point_energy_eV": 0.034, "harmonic_wavenumbers_cm⁻¹": "556", "atoms_Å": "La 0.000 0.000 0.000; F 0.032 0.765 1.947"}}, {"species": "LaF⁺", "spin": "doublet", "⟨S²⟩_in_ωB97M-V": 0.75, "starts_relaxed": {"by DFT": 4}, "in_ωB97X-D3(BJ)": {"parts": [{"part": "La", "count": 1, "Hirshfeld_charge_e": 1.31, "Hirshfeld_spin": 1.0}, {"part": "F", "count": 1, "distances_Å": {"La–F": 2.055}, "Hirshfeld_charge_e": -0.31, "Hirshfeld_spin": 0.0}], "zero_point_energy_eV": 0.037, "harmonic_wavenumbers_cm⁻¹": "600", "atoms_Å": "La 0.000 0.000 0.000; F 0.001 0.756 1.911"}}, {"species": "LaF⁻", "spin": "doublet", "⟨S²⟩_in_ωB97M-V": 0.76, "spins_relaxed": ["doublet", "quartet"], "starts_relaxed": {"by DFT": 8}, "in_ωB97X-D3(BJ)": {"parts": [{"part": "La", "count": 1, "Hirshfeld_charge_e": -0.58, "Hirshfeld_spin": 0.99}, {"part": "F", "count": 1, "distances_Å": {"La–F": 2.167}, "Hirshfeld_charge_e": -0.42, "Hirshfeld_spin": 0.01}], "zero_point_energy_eV": 0.029, "harmonic_wavenumbers_cm⁻¹": "473", "atoms_Å": "La 0.000 0.000 0.000; F 0.020 0.779 2.022"}}], "notes_on_the_results": {"doubts": ["The spin–orbit shift, which is only rough for a transition metal's ions, is 0.10 eV for LaF → La + F (and over 0.1 eV for 1 more threshold).", "In ωB97M-V, LaF is a mixture of spins (⟨S²⟩ is 0.21, against 0.00 for a pure singlet), and no energy is corrected for that.", "In the reference determinant of B2GP-PLYP-D3(BJ), LaF⁻ is a mixture of spins (⟨S²⟩ is 0.90, against 0.75 for a pure doublet), which makes B2GP-PLYP-D3(BJ) less sure.", "In the reference determinant of CCSD(T), La is a mixture of spins (⟨S²⟩ is 1.19, against 0.75 for a pure doublet), which makes CCSD(T) and B2GP-PLYP-D3(BJ) less sure.", "The lowest state of LaF⁺ at the neutral's structure differs from the neutral's by more than one electron's orbital, so a spectrum's first strong band may be another's.", "In ωB97M-V, LaF at the anion's structure is a mixture of spins (⟨S²⟩ is 0.29, against 0.00 for a pure singlet), and no energy is corrected for that."]}, "run_times": ["ωB97X-D3(BJ) relaxations of a neutral species, with its vibrations, and its single points in four functionals and with spin–orbit coupling, and its ions at that structure, its Hartree–Fock orbitals and its dipole in small fields, in PySCF, 3 runs (1 to 2 atoms): 14 to 340 s each on 4 vCPUs (AMD EPYC).", "CCSD(T) in a quadruple-zeta basis, in PySCF, 9 runs (1 to 2 atoms): 7 to 211 s each on 4 vCPUs (AMD EPYC).", "ωB97X-D3(BJ) relaxations of a cation, with its vibrations, and its single points in four functionals and with spin–orbit coupling, in PySCF, 3 runs (1 to 2 atoms): 10 to 102 s each on 4 vCPUs (AMD EPYC, Intel Xeon).", "ωB97X-D3(BJ) relaxations of an anion, with its vibrations, and its single points in four functionals and with spin–orbit coupling, in PySCF, 3 runs (1 to 2 atoms): 13 to 203 s each on 4 vCPUs (AMD EPYC).", "a repeat of two charges' ωB97M-V single points, for the orbital between them, in PySCF, 3 runs (2 atoms): 32 to 46 s each on 4 vCPUs (AMD EPYC, Intel Xeon)."]}